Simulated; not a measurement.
{"formula": "SrInPuCl6", "space_group": "P-31c", "property": "relaxed structure and formation energy", "method": {"name": "r²SCAN+U (U = 1 eV on Pu)", "program": "dft", "known_error": "On 18 oxides and halides of Np and Pu in our tests, each left out of the fit of its elements' energies, it missed measured formation enthalpies by 0.04 eV per atom on average, but, partly against estimated enthalpies, it put some halides 0.05 to 0.27 too low."}, "notes": ["A learned potential took the relaxation's first steps, and DFT finished it. No distortion of lower symmetry was looked for, except any that an order of spins or orbitals brings, so the crystal may be unstable against one.", "The values with spin–orbit coupling rest on a further run, with no atom moved and the spins started along c. All the others leave it out.", "The hull is built from a list of measured and predicted phases of these elements, in the same method. Most of those were relaxed by a learned potential and then loosely by DFT, which in a few left the potential's cell as it was.", "The energies of the metals with a U, and of O₂, F₂ and Cl₂, each have a shift that is fitted to measured formation enthalpies.", "The density takes Pu's mass number as 244.", "Our list of phases has no other structure of this formula, so none was compared.", "The moments on plutonium are the spins alone, without the orbital moment, which opposes the spin and is usually as large or larger. The real moments on plutonium, and their order, may be quite different, or they may vanish. With five 5f electrons plutonium's real moment is about 1 μB at most, and with six it is zero, so a larger spin here doesn't mean a larger real moment.", "Plutonium has no stable isotope, so this crystal is radioactive.", "The formation energy isn't corrected for spin–orbit coupling.", "In our tests on NpO₂ and PuO₂, the gap in r²SCAN+U was 0.9 to 1.4 eV too narrow (against the measured gaps in McCleskey et al., J. Appl. Phys. 113, 013515, 2013).", "With spin–orbit coupling a gap in r²SCAN+U is usually too narrow, so it needn't be nearer the real one than the gap without.", "r²SCAN+U can choose the wrong magnetic order, or give one to a crystal that really has none."], "caution": "Some of these results are doubtful; see the notes after them.", "values": {"formation_energy_eV_per_atom": -2.208, "energy_above_hull_meV_per_atom": 53, "band_gap_eV": 2.02, "gap_is_direct": true, "least_direct_gap_eV": 2.02, "density_g_per_cm3": 3.53, "volume_Å3_per_atom": 34.46, "magnetic_order": "ferromagnetic", "kind_of_order_is_decided_in_this_method": false, "net_moment_μB_per_formula_unit": 5.0, "band_gap_with_spin_orbit_eV": 1.86, "dimensions_of_bonding": 3, "is_polar": false, "nearest_neighbours_Å": {"Pu–Cl": 2.74, "Sr–Cl": 2.9, "In–Cl": 3.21}, "neighbours": {"Sr": "6 Cl at 2.90 Å [SrCl₆ octahedron, angles 78 to 95°]", "In": "6 Cl at 3.21 Å [InCl₆ octahedron, angles 86 to 94°]", "Pu": "6 Cl at 2.74 Å [PuCl₆ octahedron, angles 83 to 93°]", "Cl": "1 Pu at 2.74 Å, 1 Sr at 2.90 Å and 1 In at 3.21 Å"}, "lowest_mixture_of_other_formulas": [{"formula": "In2PuCl5", "space_group": "Pnma", "share_of_atoms": 0.444, "formation_energy_eV_per_atom": -1.728, "structure_is_from": "Alexandria"}, {"formula": "SrCl2", "space_group": "Fm-3m", "share_of_atoms": 0.333, "formation_energy_eV_per_atom": -2.837, "structure_is_from": "the Materials Project"}, {"formula": "PuCl3", "space_group": "P6_3/m", "share_of_atoms": 0.222, "formation_energy_eV_per_atom": -2.461, "structure_is_from": "the Materials Project"}], "energy_above_that_mixture_meV_per_atom": 53}, "structure": {"cell": {"a": 7.461, "c": 12.868}, "sites": [["Sr", "2c", "1/3", "2/3", 0.25], ["In", "2b", 0, 0, 0], ["Pu", "2d", "2/3", "1/3", 0.25], ["Cl", "12i", 0.0161, 0.372, 0.6327]], "relaxed_in": "r²SCAN+U (U = 1 eV on Pu)", "before_relaxation": {"source": "a calculated one from the Alexandria database", "space_group": "P-31c", "cell": {"a": 7.484, "c": 13.189}, "sites": [["Sr", "2c", "1/3", "2/3", 0.25], ["In", "2b", 0, 0, 0], ["Pu", "2d", "2/3", "1/3", 0.25], ["Cl", "12i", 0.0183, 0.3718, 0.6361]]}}, "notes_on_the_results": {"notes": ["Through its 6 Cl, Sr shares edges with 3 Pu, and corners with 6 In. Through its 6 Cl, In shares corners with 6 Sr and 6 Pu. Through its 6 Cl, Pu shares edges with 3 Sr, and corners with 6 In.", "The formation energy is relative to fcc Sr (ferromagnetic in r²SCAN, unlike the real metal; the moments lower that metal by about 8 meV per Sr atom), tetragonal In, Pu's fitted energy and Cl₂'s fitted energy.", "The magnetic order is undecided, since the lowest states are too close to rank with confidence. The spins lie 7.4 Å or more apart and hardly couple, so they would be paramagnetic at all but the lowest temperatures.", "An order of the f orbitals strains the crystal by up to 0.4% and shifts atoms by up to 0.02 Å, which is averaged out in the structure that is given.", "Occupations of the f shells' natural orbitals, out of 1 for each spin, with U = 1 eV on Pu: Pu, majority 1.00, 0.99 × 4, 0.07, 0.06 and minority 0.04 × 2, 0.03, 0.02, 0.01 × 2, 0.00. These 5f orbitals are found without spin–orbit coupling, which would mix them, so the real states are combinations of them.", "The electrons with a U may settle in several states, and this is the lowest that a search found in this cell. The orbitals with a U have less symmetry than the starting structure, and the atoms were free to follow.", "The band gap is direct, at M. Both edges of the gap belong to the majority spin. The valence bands are as high at Γ, to within 0.01 eV."]}, "run_times": {"relaxation_and_ground_state": ["The learned potential PET-OMat, first guess at the structure, which DFT may not use (18 atoms): 7 s on 4 vCPUs (Intel Xeon).", "r²SCAN+U single point, 15 runs (18 atoms, spin-polarised): from 44 s (8 k-points, light settings) to 16 min (18 k-points) on 4 vCPUs (Intel Xeon), summing to 67 min.", "r²SCAN+U single point, 7 runs (36 atoms, spin-polarised, light settings): from 13 s (6 k-points) to 37 s (9 k-points) on 16 vCPUs, summing to 2.9 min.", "r²SCAN+U search for the lowest filling of the orbitals, 3 runs (18 atoms, spin-polarised, light settings): from 57 s (4 k-points) to 11 min (2×2×2 k-mesh) on 4 vCPUs (Intel Xeon), summing to 20 min.", "r²SCAN+U relaxation, 5 runs (18 atoms, spin-polarised): from 58 s to 11 min (both of those: 60 k-points, 2 steps) on 16 vCPUs, summing to 27 min.", "r²SCAN+U single point with band energies, 3 runs (18 atoms, spin-polarised): from 44 s (60 k-points, bands at 56 k-points) to 2.6 min (60 k-points, bands at 46 k-points) on 16 vCPUs, summing to 4.3 min.", "r²SCAN+U+SOC single point with band energies, 2 runs (18 atoms, 12 k-points): 6.7 min (bands at 16 k-points) and 21 min (with a search for the band edges over many further k-points) on 16 vCPUs.", "Together these used 22 vCPU-hours."]}}